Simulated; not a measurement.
{"formula": "Ti2Rh6B", "space_group": "Fm-3m", "property": "relaxed structure and formation energy", "method": {"name": "r²SCAN", "program": "dft", "known_error": "On alloys and other crystals with few anions or none in our tests, it missed measured formation enthalpies by 0.05 eV per atom and volumes by 1.5% on average."}, "notes": ["A learned potential took the relaxation's first steps, and DFT finished it. No distortion of lower symmetry was looked for, except any that an order of spins or orbitals brings, so the crystal may be unstable against one.", "The hull is built from a list of measured and predicted phases of these elements, in the same method. Most of those were relaxed by a learned potential and then loosely by DFT, which in a few left the potential's cell as it was.", "In our tests the cohesive energies of 22 transition metals missed by 0.4 eV per atom on average, and a compound carries its elements' errors in proportion.", "The states at the Fermi level are averaged over about 0.1 eV.", "The formation energy is relative to ω-Ti (lower in r²SCAN than its usual form), fcc Rh and α-rhombohedral B.", "Our list of phases has no other structure of this formula, so none was compared."], "values": {"formation_energy_eV_per_atom": -0.731, "energy_above_hull_meV_per_atom": 0, "cohesive_energy_eV_per_atom": 6.09, "band_gap_eV": 0.0, "states_at_fermi_level_per_eV_per_atom": 0.56, "unenhanced_sommerfeld_coefficient_mJ_per_K2_per_mol_of_atoms": 1.31, "density_g_per_cm3": 10.0, "volume_Å3_per_atom": 13.36, "magnetic_order": "none", "dimensions_of_bonding": 3, "is_polar": false, "nearest_neighbours_Å": {"Rh–B": 2.02, "Ti–Rh": 2.77}, "neighbours": {"Ti": "12 Rh at 2.77 Å [cuboctahedron]", "Rh": "1 B at 2.02 Å, 8 Rh (4 at 2.68 and 4 at 2.86 Å) and 4 Ti at 2.77 Å", "B": "6 Rh at 2.02 Å [BRh₆ octahedron]"}, "shortest_distances_of_other_pairs_Å": {"Ti–Ti": 3.92}, "lowest_mixture_of_other_formulas": [{"formula": "TiRh3", "space_group": "Pm-3m", "share_of_atoms": 0.788, "formation_energy_eV_per_atom": -0.671, "structure_is_from": "the Materials Project"}, {"formula": "Rh5B4", "space_group": "P6_3/mmc", "share_of_atoms": 0.136, "formation_energy_eV_per_atom": -0.413, "structure_is_from": "the Materials Project"}, {"formula": "TiB2", "space_group": "P6/mmm", "share_of_atoms": 0.076, "formation_energy_eV_per_atom": -1.115, "structure_is_from": "the Materials Project"}], "energy_above_that_mixture_meV_per_atom": -62}, "structure": {"cell": {"a": 7.835}, "sites": [["Ti", "8c", 0.25, 0.25, 0.25], ["Rh", "24e", 0.2582, 0, 0], ["B", "4a", 0, 0, 0]], "relaxed_in": "r²SCAN", "before_relaxation": {"source": "a calculated one from the Materials Project", "space_group": "Fm-3m", "cell": {"a": 7.844}, "sites": [["Ti", "8c", 0.25, 0.25, 0.25], ["Rh", "24e", 0.2582, 0, 0], ["B", "4a", 0, 0, 0]]}}, "notes_on_the_results": {"notes": ["The relaxed crystal is itself among the listed phases, one from the Materials Project, and the Materials Project or the COD lists a sample in its space group.", "No lower state came from starting with parallel or opposed spins."]}, "run_times": {"relaxation_and_ground_state": ["r²SCAN single point, 10 runs (9 atoms): from 2 s (7×7×7 k-mesh, light settings) to 57 s (7×7×7 k-mesh, spin-polarised, light settings) on 4 vCPUs, summing to 2.5 min.", "r²SCAN single point, 3 runs (18 atoms, spin-polarised, light settings): from 11 s to 12 s (both of those: 256 k-points) on 16 vCPUs (AMD EPYC), summing to 34 s.", "r²SCAN relaxation (9 atoms, 7×7×7 k-mesh, 4 steps): 12 s on 4 vCPUs (AMD EPYC).", "r²SCAN single point with band energies (9 atoms, 7×7×7 k-mesh, bands at 72 k-points): 7 s on 4 vCPUs (AMD EPYC).", "Together these used 20 vCPU-minutes."]}}